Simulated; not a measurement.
{"formula": "Ca12Al14O33", "space_group": "I-4", "property": "the gap and the moments in a hybrid functional", "method": {"name": "a hybrid functional, starting from the crystal as relaxed in r²SCAN", "program": "dft", "settings": {"hybrid": "PBE0"}, "run_in": "PBE0", "as_run": ["The DFT code calculated the crystal as relaxed in r²SCAN, with no atom moved, in PBE0, which has 25% exact exchange at every range, with the rest of exchange and correlation from PBE."], "in_general": "Bands and any moments are made self-consistent in the hybrid from the ground state's magnetic order, with atoms held and without spin–orbit coupling. The less a crystal screens, the more exact exchange it needs. In our tests against 125 nonmagnetic solids' measured gaps, HSE06 was mostly nearer where PBE0 gave under 5 eV, which averaged 0.5 too wide. PBE0 was nearer above. Beyond 6.5 eV both fell short. The DFT code gives the levels and the moments, and our own scripts find the band edges among them.", "caveats": ["The real crystal has an extra oxide ion in a sixth of its cages, at random. This is an ordered model of it."]}, "notes": ["The DFT code calculated the crystal as relaxed in r²SCAN, with no atom moved, in PBE0, which has 25% exact exchange at every range, with the rest of exchange and correlation from PBE."], "values": {"band_gap_by_PBE0_in_eV": 3.91}, "structure": {"cell": {"a": 12.002, "c": 11.903}, "sites": [["Ca", "4e", 0, 0, 0.3213], ["Ca", "4f", 0, 0.5, 0.5144], ["Ca", "8g", 0.1113, 0.2468, 0.1227], ["Ca", "8g", 0.1352, 0.7543, 0.6232], ["Al", "2a", 0, 0, 0], ["Al", "2c", 0, 0.5, 0.25], ["Al", "8g", 0.0165, 0.7692, 0.8567], ["Al", "8g", 0.0181, 0.7304, 0.3925], ["Al", "8g", 0.1259, 0.2504, 0.6256], ["O", "2b", 0, 0, 0.5], ["O", "8g", 0.0353, 0.192, 0.7232], ["O", "8g", 0.0373, 0.308, 0.5249], ["O", "8g", 0.058, 0.5972, 0.3411], ["O", "8g", 0.0594, 0.8932, 0.9207], ["O", "8g", 0.0675, 0.3181, 0.9364], ["O", "8g", 0.0691, 0.1938, 0.3068], ["O", "8g", 0.1473, 0.7114, 0.816], ["O", "8g", 0.1534, 0.7797, 0.4273]], "relaxed_in": "r²SCAN", "starting_structure": "a calculated one from the Alexandria database"}, "notes_on_the_results": {"notes": ["Band gap (PBE0): 3.91 eV, direct, at Γ. r²SCAN's own gap is 2.26 eV, and direct."]}, "run_times": {"this_calculation": ["PBE0 single point with band energies (59 atoms, 16 k-points, bands at 2 k-points): 2.3 min on 32 vCPUs (Intel Xeon)."]}}